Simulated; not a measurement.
{"formula": "Y6Zn2Bi", "space_group": "Immm", "property": "plasma frequency and Fermi velocity", "method": {"name": "r²SCAN", "program": "The DFT code and BoltzTraP2 26.3.1", "known_error": "In our tests on 28 metals, its plasma frequencies missed the measured ones by 13% in the median and were mostly too high, most of all in the magnets Fe and FeSn, at 1.7 and 2.6 times the measured."}, "notes": ["BoltzTraP2 interpolated the bands from 512 irreducible k-points. The sums over the Fermi surface are at 300 K, without spin–orbit coupling. The plasma frequency is Drude's, unscreened. All electrons are taken to have one mean free path λ, which isn't calculated. Correlations that make electrons heavier are left out."], "structure": {"cell": {"a": 9.42, "b": 9.732, "c": 11.032}, "sites": [["Y", "8l", 0, 0.2967, 0.2244], ["Y", "8m", 0.1936, 0, 0.1817], ["Y", "8n", 0.2927, 0.3114, 0], ["Zn", "4g", 0, 0.1402, 0], ["Zn", "4i", 0, 0, 0.3842], ["Bi", "2b", 0, 0.5, 0.5], ["Bi", "2d", 0.5, 0, 0.5]], "relaxed_in": "r²SCAN", "starting_structure": "a calculated one from the Alexandria database"}, "values": {"plasma_frequency_eV": 1.46, "rms_fermi_velocity_1e5_m_per_s": 1.98, "resistivity_times_mean_free_path_1e-16_ohm_m2": 49.7, "lowest_plasma_frequency_eV": 1.15, "highest_plasma_frequency_eV": 1.75, "resistivity_times_mean_free_path_along_best_axis_1e-16_ohm_m2": 40.8, "resistivity_times_mean_free_path_along_worst_axis_1e-16_ohm_m2": 74.1}, "ground_state": {"method": "r²SCAN", "program": "dft", "energy_above_hull_meV_per_atom": 72, "magnetic_order": "none"}, "notes_on_the_results": {"notes": ["The plasma frequency is 1.75 eV along b, 1.43 along a and 1.15 along c, with a root mean square of 1.46. On their own k-mesh, these sums have 0.59 states per eV and atom at the Fermi level.", "The resistivity times λ is 40.8 × 10⁻¹⁶ Ω m² along b, 44.6 along a and 74.1 along c, with a harmonic mean of 49.7."]}, "run_times": {"this_property": ["r²SCAN single point with band energies, 7 runs (18 atoms, 96 k-points): from 17 s (bands at 38 k-points) to 2.0 min (bands at 320 k-points) on 16 vCPUs, summing to 8.6 min.", "BoltzTraP2, band interpolation and Boltzmann transport, 4 runs (18 atoms): from 3 s (12 bands, 38 irreducible k-points) to 4 s (13 bands, 216 irreducible k-points) on 4 vCPUs (AMD EPYC), summing to 14 s.", "Together these used 2.3 vCPU-hours."]}}